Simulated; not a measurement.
{"formula": "SnF2", "space_group": "C2/c", "property": "refractive index and optical absorption", "method": {"name": "r²SCAN by independent particles, moved to HSE06's gap, without excitons, local fields, phonons or spin–orbit coupling", "program": "dft", "known_error": "In our tests on 54 crystals with direct gaps over 1.2 eV, it missed the refractive index measured below the gap by 3% on average, while Abbe numbers were about a quarter too high, and absorption near the edge was often only half the measured."}, "notes": ["The onsets share the error of HSE06's gap. In our tests on 31 oxides and halides of Zn, Cd, Ga, In, Ge, Sn or Sb, HSE06's gap was nearly always narrower than the measured one, by 0.55 eV on average.", "Coordinates of k are in the reciprocal axes of the conventional cell.", "The remaining notes are on the crystal's structure and ground state.", "The gap of a halide in r²SCAN is typically 25 to 35% too narrow, by our tests."], "values": {"refractive_index_at_long_wavelengths": 1.86, "electronic_permittivity": 3.47, "refractive_index_at_589_nm": 1.93, "refractive_index_at_589_nm_by_polarisation": {"along b": 1.87, "at 21° from c": 1.93, "at 41° from a": 1.98}, "birefringence_at_long_wavelengths": 0.086, "birefringence_at_589_nm": 0.111, "abbe_number": 18, "onset_of_direct_absorption_at_1_per_μm_eV": 4.35, "onset_above_band_gap_eV": 0.41, "onset_of_direct_absorption_at_10_per_μm_eV": 4.47, "direct_absorption_at_589_nm_per_μm": 0, "efficiency_of_an_ideal_solar_cell_0.5_μm_thick_by_direct_absorption_percent": 0.0}, "structure": {"cell": {"a": 13.313, "b": 4.889, "c": 13.771, "beta": 109.55}, "sites": [["Sn", "8f", 0.1178, 0.0292, 0.1859], ["Sn", "8f", 0.1273, 0.489, 0.9415], ["F", "8f", 0.0278, 0.3172, 0.5814], ["F", "8f", 0.1144, 0.2147, 0.8196], ["F", "8f", 0.1784, 0.1588, 0.0424], ["F", "8f", 0.2376, 0.2447, 0.6932]], "relaxed_in": "r²SCAN", "starting_structure": "a measured one from the Crystallography Open Database"}, "ground_state": {"method": "r²SCAN", "program": "dft", "energy_above_hull_meV_per_atom": 0, "magnetic_order": "none"}, "notes_on_the_results": {"notes": ["Every transition is moved up by 0.54 eV, which makes the least direct gap 3.94 eV, as in HSE06. That is also its band gap.", "The transition across r²SCAN's least direct gap, at the zone-boundary point k = (1, 0, 0), is forbidden or nearly so: its Kane energy 2|p|²/m is under 0.01 eV. The first transition at that point whose mean Kane energy is 1 eV or more lies 0.48 eV higher.", "Direct absorption that is under 1 per μm, but can still matter in a thick piece, begins at the least direct gap of 3.94 eV.", "Some polarisation reaches 1 per μm at 4.28 eV, and at 4.39 eV all of them do, a spread of 0.11 eV. The first polarisation lies along b and the last at 19° from c, 90° apart.", "Up to 11 eV, the mean ε₂, smoothed, has a peak of 5.3 at 6.0 eV."]}, "run_times": {"this_property": ["HSE06 single point with band energies (24 atoms, 16 k-points, bands at 3 k-points): 27 s on 16 vCPUs (AMD EPYC).", "r²SCAN single point with independent-particle optics, 2 runs (24 atoms, 48 k-points): 34 s (1 k-point for the optics, 42 empty bands) and 16 min (84 empty bands) on 4 vCPUs (AMD EPYC).", "Together these used 74 vCPU-minutes."]}}